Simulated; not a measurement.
{"formula": "LiVRhGa", "space_group": "F-43m", "property": "relaxed structure and formation energy", "method": {"name": "r²SCAN", "program": "dft", "known_error": "On alloys and other crystals with few anions or none in our tests, it missed measured formation enthalpies by 0.05 eV per atom and volumes by 1.5% on average. Its competing phases and elements may have used any of our builds. Put on one zero, their energies agreed within 0.13 meV per atom in nine of ten, but about one magnetic run in fifty ended in another state."}, "notes": ["A learned potential took the relaxation's first steps, and DFT finished it. No distortion of lower symmetry was looked for, except any that an order of spins or orbitals brings, so the crystal may be unstable against one.", "The hull is built from a list of measured and predicted phases of these elements, in the same method. Most of those were relaxed by a learned potential and then loosely by DFT, which in a few left the potential's cell as it was.", "In our tests the cohesive energies of 22 transition metals missed by 0.4 eV per atom on average, and a compound carries its elements' errors in proportion.", "Our list of phases has no other structure of this formula, so none was compared.", "In an intermetallic compound, boride, carbide or silicide of a transition metal, the gap in r²SCAN can be too wide as well as too narrow."], "caution": "Some of these results are doubtful; see the notes after them.", "values": {"formation_energy_eV_per_atom": -0.486, "energy_above_hull_meV_per_atom": 13, "cohesive_energy_eV_per_atom": 4.12, "band_gap_eV": 0.37, "gap_is_direct": false, "least_direct_gap_eV": 0.77, "density_g_per_cm3": 7.37, "volume_Å3_per_atom": 12.99, "magnetic_order": "none", "dimensions_of_bonding": 3, "is_polar": false, "nearest_neighbours_Å": {"Li–Ga": 2.56, "Li–V": 2.56, "V–Rh": 2.56}, "neighbours": {"Li": "4 V at 2.56 Å, 4 Ga at 2.56 Å and 6 Rh at 2.96 Å", "V": "4 Li at 2.56 Å, 4 Rh at 2.56 Å and 6 Ga at 2.96 Å", "Rh": "4 V at 2.56 Å, 4 Ga at 2.56 Å and 6 Li at 2.96 Å", "Ga": "4 Li at 2.56 Å, 4 Rh at 2.56 Å and 6 V at 2.96 Å"}, "lowest_mixture_of_other_formulas": [{"formula": "Li2RhGa2", "space_group": "R-3m", "share_of_atoms": 0.526, "formation_energy_eV_per_atom": -0.544, "structure_is_from": "Alexandria"}, {"formula": "V3Rh", "space_group": "Pm-3n", "share_of_atoms": 0.316, "formation_energy_eV_per_atom": -0.365, "structure_is_from": "the Materials Project"}, {"formula": "LiVRh4Ga2", "space_group": "P4/mmm", "share_of_atoms": 0.105, "formation_energy_eV_per_atom": -0.679, "structure_is_from": "OQMD"}, {"formula": "Li2RhGa", "space_group": "F-43m", "share_of_atoms": 0.053, "formation_energy_eV_per_atom": -0.491, "structure_is_from": "the Materials Project"}], "energy_above_that_mixture_meV_per_atom": 13}, "structure": {"cell": {"a": 5.923}, "sites": [["Li", "4a", 0, 0, 0], ["V", "4c", 0.25, 0.25, 0.25], ["Rh", "4b", 0.5, 0.5, 0.5], ["Ga", "4d", 0.75, 0.75, 0.75]], "relaxed_in": "r²SCAN", "before_relaxation": {"source": "a calculated one from the Open Quantum Materials Database", "space_group": "F-43m", "cell": {"a": 5.958}, "sites": [["Li", "4a", 0, 0, 0], ["V", "4c", 0.25, 0.25, 0.25], ["Rh", "4b", 0.5, 0.5, 0.5], ["Ga", "4d", 0.75, 0.75, 0.75]]}}, "notes_on_the_results": {"notes": ["With a gap as narrow as this crystal's, r²SCAN can put the wrong valley lowest, as it does in Ge.", "The formation energy is relative to bcc Li, bcc V, fcc Rh and α-Ga.", "No moments survive from a start with parallel spins.", "The band gap is indirect, from W to X. The least direct gap lies at W."]}, "run_times": {"relaxation_and_ground_state": ["The learned potential PET-OMat, first guess at the structure, which DFT may not use (4 atoms): 8 s on 4 vCPUs (Intel Xeon).", "r²SCAN single point, 3 runs (4 atoms): from 5 s (1,024 k-points) to 7 s (6×6×6 k-mesh, spin-polarised) on 4 vCPUs (Intel Xeon), summing to 17 s.", "r²SCAN relaxation (4 atoms, 7×7×7 k-mesh, 5 steps): 5 s on 4 vCPUs (Intel Xeon).", "r²SCAN single point with band energies, 2 runs (4 atoms, 432 k-points): 6 s (bands at 22 k-points) and 8 s (bands at 98 k-points) on 4 vCPUs (Intel Xeon).", "Together these used 2.9 vCPU-minutes."]}}